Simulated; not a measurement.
{"title": "H₂O breaking the last Ge–Si back bond of (*Si)Ge(OH)₃, on Si(111), with one H on each top Si atom", "sort": "cleavage of the last back bond", "process": "chemical etching, by neutral molecules or atoms in a vacuum, with no ions, light or solvent", "equation": "(*Si)Ge(OH)₃ + H₂O(g) → *SiH + Ge(OH)₄(g)", "notation": "A star marks an atom that is bound to the rest of the solid, a dot a dangling bond, and (g) one molecule or atom in the gas.", "surface": "Si(111), with one H on each top Si atom. In place of one H, a further Ge atom with OH, OH and OH was bound to the surface.", "molecules": ["H₂O, water"], "series": [{"series": "A molecule breaks one of a surface atom's bonds (the proton's relay: none; the surface: Si(111), with one H on each top Si atom; the site: 1; the bond: to *Si (a back bond); the atom's end groups: (OH)₃; the atom's bonds to the solid: 1; the added atom: Ge)", "what_changes": "the etchant", "here": "H₂O"}, {"series": "A molecule breaks one of a surface atom's bonds (the etchant: H₂O; the proton's relay: none; the surface: Si(111), with one H on each top Si atom; the site: 1; the bond: to *Si (a back bond); the atom's bonds to the solid: 1; the added atom: Ge)", "what_changes": "the atom's end groups", "here": "(OH)₃"}], "method": {"slab": "The slab was cut from the bulk crystal, with 3 bilayers and an H-capped back. The lowest bilayer and its H are held. For this record DFT relaxed all but the 27 held atoms of the slab's 78 (GeSi₅₄H₂₀O₃), in a periodic cell of 11.53 by 11.53 Å at 120° (1.15 nm²) that is 27.5 Å high.", "dft": "Plane-wave PAW DFT, with a cutoff of 540 eV (around which the plane waves fade out), a 2×2 mesh of k-points shifted from Γ by 0.5 and 0.5 of a step, Gaussian smearing of 0.01 eV and a dipole correction. Each gas is one molecule in a box, at the same cutoff. Structures were converged on r²SCAN+rVV10's own forces, to 0.03 eV/Å unless a doubt says otherwise, by our optimiser, in which a learned potential only chooses the next point. Each energy is then a single point with a search for lower electronic states, magnetic ones included. The values in HSE06-D3(BJ), rev-vdW-DF2, RPBE and ωB97M-V are such single points on r²SCAN+rVV10's structures, and not those methods' own minima or saddles. RPBE has no dispersion term, so can put a state that dispersion binds, as it does a large adsorbed molecule, far too high.", "search": "Paths were searched with the potential PET-MAD (PET-MAD-S 1.6, learned from r²SCAN without spin), with D3(BJ) added. From 1 choice of reacting atoms it relaxed 112 poses with the bonds half made, tried to climb from 16 of them to saddles, and drove the bonds from 10 other starts, and found 25 paths, repeats included. 3 of the lowest paths were then tried in DFT. The record gives one that runs downhill from the gas if there is one, and otherwise the lowest, preferring those without side reactions. Each saddle has a negative curvature in DFT, and was followed down on both sides. A lower path, or another reaction altogether, may exist. Any barrier between the gas and the path's start wasn't searched for in DFT. Beside those counts, a second search from 40 new starts, with another learned potential, offered DFT no further path. The lowest product was also sought by a second search, from new starts.", "clusters": "A value “on a cluster” is the slab's in ωB97M-V, plus the named method's less ωB97M-V's on H14GeO4Si4, which is cut from each structure around the reacting atoms, with H on its 9 cut bonds. A gas is its own cluster. Those runs are the DFT code's, all-electron and scalar-relativistic, with the functionals in x2c-TZVPPall with added diffuse functions, and with no counterpoise correction. CCSD(T) is on restricted Hartree–Fock orbitals, with a frozen core and frozen natural orbitals, in x2c-TZVPPall, and MP2 adds the step to x2c-QZVPPall with diffuse functions, without extrapolating. Whatever the cluster leaves out, such as most of a molecule's binding by dispersion, stays the hybrid's. As a test of the cut, the change from r²SCAN+rVV10 to ωB97M-V in the barrier differs by 0.01 eV between cluster and slab, or 1% of that value.", "zero_point_terms": "They are harmonic, from the vibrations of 14 atoms at and around the reacting bonds, with all the others held.", "warnings": "The optimiser's points go through the program's interface for dynamics, which can warn of a trajectory's energy whenever the search jumps to an unrelated structure. A real change of electronic state at a given structure shows against its single point, and is then listed as a doubt."}, "known_errors": ["Where 17 saddles from the same search were set against experiments, mostly for small molecules on silicon and metals, r²SCAN+rVV10's energy from the gas was off by 0.38 eV on average (70% of their mean size), and too low in 16. Against seven measured activation energies of eliminations from silanes, halodisilanes and germanes in the gas, r²SCAN+rVV10 with zero-point terms was off by 0.18 eV on average (8%), and missed our mark on the changes between like reactions (0.28 eV off, or about 100% of their mean size). On those molecules ωB97M-V (7%) and CCSD(T) (5%) met our marks. The highest step of one atom's removal didn't predict the measured activation energies of eight whole etches of Si and SiO₂, and missed our mark. Three of those, all by halogens or their atoms, had a stage for which no path to a stable product was found, and the other five were off by 0.8 eV on average (about 80%).", "In a random 44 steps with a whole barrier, a harder search from another seed moved that by a mean 0.04 eV (3%), and lowered no highest saddle by over 0.05 eV, but in two it found only a barrier 0.3 or 0.5 eV (5 or 48%) higher. Of eight with a partial or stray path, it lowered one by 1.05 eV (75% of those barriers' mean). Of 11 with no barrier, it gave a saddle in one. ", "Energies are electronic ones, extrapolated to no smearing, with no zero-point, thermal or entropy terms and no spin–orbit coupling. They hold for this slab and coverage, and the slab's size wasn't varied for this case."], "reacting_bonds": {"mechanism_searched": "The reacting Ge atom gains OH, and the Si atom from which it parts gains H.", "site_and_mechanism": "directly", "bonds_to_form": ["Ge72–O79", "Si46–H80"], "bonds_to_break": ["O79–H80", "Ge72–Si46"]}, "outcome": "One saddle was found on the path.", "values": [{"quantity": "barrier", "definition": "The energy of the saddle less that of the path's start.", "eV": {"r²SCAN+rVV10": 1.92, "CCSD(T) on a cluster": 2.17, "HSE06-D3(BJ)": 1.96, "rev-vdW-DF2": 1.94, "RPBE": 1.9, "ωB97M-V": 2.11}, "agreement": "The slab's 4 methods with dispersion span 0.19 eV, or 10% of r²SCAN+rVV10's value.", "zero_point_term_to_add_eV": {"r²SCAN+rVV10": -0.06}}, {"quantity": "saddle's energy from the gas", "definition": "The energy of the saddle less that of the reactants apart. It's negative where the saddle lies below the gas's level.", "eV": {"r²SCAN+rVV10": 1.42, "CCSD(T) on a cluster": 1.72, "HSE06-D3(BJ)": 1.5, "rev-vdW-DF2": 1.48, "RPBE": 1.7, "ωB97M-V": 1.65}, "agreement": "The slab's 4 methods with dispersion agree on the sign, and span 0.23 eV, or 16% of r²SCAN+rVV10's value. RPBE, without dispersion, has the same sign as r²SCAN+rVV10.", "zero_point_term_to_add_eV": {"r²SCAN+rVV10": 0.05}}, {"quantity": "reverse barrier", "definition": "The energy of the saddle less that of the path's end.", "eV": {"r²SCAN+rVV10": 1.46, "CCSD(T) on a cluster": 1.76, "HSE06-D3(BJ)": 1.38, "rev-vdW-DF2": 1.4, "RPBE": 1.65, "ωB97M-V": 1.68}, "agreement": "The slab's 4 methods with dispersion span 0.30 eV, or 21% of r²SCAN+rVV10's value.", "zero_point_term_to_add_eV": {"r²SCAN+rVV10": 0.05}}, {"quantity": "adsorption energy", "definition": "The energy of the path's start less that of the reactants apart. It's negative where the gas binds, before it reacts. Only places near the reacting sites were searched.", "eV": {"r²SCAN+rVV10": -0.5, "CCSD(T) on a cluster": -0.45, "HSE06-D3(BJ)": -0.46, "rev-vdW-DF2": -0.45, "RPBE": -0.19, "ωB97M-V": -0.46}, "agreement": "The slab's 4 methods with dispersion agree on the sign, and span 0.05 eV, or 10% of r²SCAN+rVV10's value. RPBE, without dispersion, has the same sign as r²SCAN+rVV10.", "zero_point_term_to_add_eV": {"r²SCAN+rVV10": 0.1}}, {"quantity": "reaction energy", "definition": "The energy of the products apart less that of the reactants apart. It's negative where the step releases energy. The surface after was relaxed from this path's end, and may not be in its lowest form.", "eV": {"r²SCAN+rVV10": 0.21, "CCSD(T) on a cluster": 0.21, "HSE06-D3(BJ)": 0.43, "rev-vdW-DF2": 0.33, "RPBE": -0.05, "ωB97M-V": 0.24}, "agreement": "The slab's 4 methods with dispersion agree on the sign, and span 0.22 eV, or 105% of r²SCAN+rVV10's value. RPBE, without dispersion, has the opposite sign to r²SCAN+rVV10.", "zero_point_term_to_add_eV": {"r²SCAN+rVV10": -0.01}}, {"quantity": "reaction energy before anything leaves", "definition": "The energy of the path's end less that of the reactants apart.", "eV": {"r²SCAN+rVV10": -0.03, "CCSD(T) on a cluster": -0.04, "HSE06-D3(BJ)": 0.12, "rev-vdW-DF2": 0.09, "RPBE": 0.05, "ωB97M-V": -0.03}, "agreement": "The slab's 4 methods with dispersion lie on both sides of zero, and span 0.15 eV.", "zero_point_term_to_add_eV": {"r²SCAN+rVV10": 0.0}}, {"quantity": "desorption energy of what leaves", "definition": "The energy of the products apart less that of the path's end. It includes the surface's relaxation afterwards, and no barrier to it was searched for.", "eV": {"r²SCAN+rVV10": 0.25, "CCSD(T) on a cluster": 0.25, "HSE06-D3(BJ)": 0.31, "rev-vdW-DF2": 0.24, "RPBE": -0.11, "ωB97M-V": 0.27}, "agreement": "The slab's 4 methods with dispersion agree on the sign, and span 0.07 eV, or 28% of r²SCAN+rVV10's value. RPBE, without dispersion, has the opposite sign to r²SCAN+rVV10.", "zero_point_term_to_add_eV": {"r²SCAN+rVV10": -0.01}}], "rate_constants": {"about": "log₁₀ of rates in s⁻¹ over one saddle at one site, by harmonic transition-state theory. Each takes its method's energies, and r²SCAN+rVV10's quantum vibrations of the atoms that the zero-point terms cover, with those under 50 cm⁻¹ raised to that. The spread is that of the methods with dispersion. It isn't the whole error, since tunnelling, other paths, anharmonic motion and the other atoms' entropy are left out. None is given where a barrier is too low for the theory, or from a molecule that the method binds by under 3kT. They haven't been checked against measurements, and aren't rates of growth or etching.", "tables": [{"of": "From the gas over the saddle. It's for a free site and an ideal gas at 1 Torr, and holds while adsorbed molecules mostly desorb again. None is given where they would mostly fill the site.", "rates": [{"celsius": 25, "log10_per_second": {"r²SCAN+rVV10": -22.7, "CCSD(T) on a cluster": -27.7, "HSE06-D3(BJ)": -24.0, "rev-vdW-DF2": -23.7, "RPBE": -27.4, "ωB97M-V": -26.6}, "spread_in_decades": 5.0}, {"celsius": 250, "log10_per_second": {"r²SCAN+rVV10": -12.3, "CCSD(T) on a cluster": -15.2, "HSE06-D3(BJ)": -13.0, "rev-vdW-DF2": -12.9, "RPBE": -15.0, "ωB97M-V": -14.5}, "spread_in_decades": 2.9}, {"celsius": 600, "log10_per_second": {"r²SCAN+rVV10": -6.6, "CCSD(T) on a cluster": -8.4, "HSE06-D3(BJ)": -7.1, "rev-vdW-DF2": -7.0, "RPBE": -8.3, "ωB97M-V": -8.0}, "spread_in_decades": 1.8}]}, {"of": "From the path's start over the saddle. The molecule can desorb instead, so this doesn't rank gases by how readily they react.", "rates": [{"celsius": 25, "log10_per_second": {"r²SCAN+rVV10": -19.7, "CCSD(T) on a cluster": -23.8, "HSE06-D3(BJ)": -20.3, "rev-vdW-DF2": -20.0, "RPBE": -19.3, "ωB97M-V": -23.0}, "spread_in_decades": 4.1}, {"celsius": 250, "log10_per_second": {"r²SCAN+rVV10": -6.2, "CCSD(T) on a cluster": -8.6, "HSE06-D3(BJ)": -6.6, "rev-vdW-DF2": -6.4, "RPBE": null, "ωB97M-V": -8.1}, "spread_in_decades": 2.4}, {"celsius": 600, "log10_per_second": {"r²SCAN+rVV10": 0.9, "CCSD(T) on a cluster": -0.5, "HSE06-D3(BJ)": 0.7, "rev-vdW-DF2": 0.8, "RPBE": null, "ωB97M-V": -0.2}, "spread_in_decades": 1.4}]}, {"of": "Backwards from the path's end over the saddle. The molecule can desorb instead, so this doesn't rank gases by how readily they react.", "rates": [{"celsius": 25, "log10_per_second": {"r²SCAN+rVV10": -13.6, "CCSD(T) on a cluster": -18.7, "HSE06-D3(BJ)": -12.3, "rev-vdW-DF2": -12.5, "RPBE": null, "ωB97M-V": -17.4}, "spread_in_decades": 6.4}, {"celsius": 250, "log10_per_second": {"r²SCAN+rVV10": -2.7, "CCSD(T) on a cluster": -5.7, "HSE06-D3(BJ)": -2.0, "rev-vdW-DF2": -2.1, "RPBE": null, "ωB97M-V": -4.9}, "spread_in_decades": 3.7}, {"celsius": 600, "log10_per_second": {"r²SCAN+rVV10": 3.0, "CCSD(T) on a cluster": 1.2, "HSE06-D3(BJ)": 3.4, "rev-vdW-DF2": null, "RPBE": null, "ωB97M-V": 1.7}}]}]}, "notes": ["A separate search over sites and conformers found no product of this equation alone that lies more than 0.05 eV below this path's."], "states": {"about": "All of these are r²SCAN+rVV10's, unless a key names another method. An atom's number is its place in the cell, and a bonded neighbour is any atom within about 1.3 times the sum of the covalent radii, which at a saddle can be a mere contact. Energies count from the surface before the step, with any arriving gas far away. An imaginary wavenumber is from DFT's curvature along a direction that the optimiser's model gave, so its size is a lower limit. Stiff vibrations are the harmonic ones above 1300 cm⁻¹, of the atoms around the reacting bonds alone. Bader's charges are left out where their basins were doubtful, and on a slab with covalent bonds between like atoms, where their signs can mislead. Löwdin's are on another scale, and are too positive by the electrons that their orbitals miss, as their mean shows. A slab's gap and edges are those of the whole thin slab at its k-points, surface states and underside included, so they aren't the material's own. Those points omit Γ, so they can overstate even the slab's gap, and serve only to compare states. Where a molecule has no bound empty level, its LUMO is a state of its box. The dipole is the whole cell's, and is positive where its positive end is on top.", "in_order": [{"state": "the surface before the step", "is": "a minimum", "lengths_Å": {"Ge72–Si46": 2.37}, "stiff_vibrations_per_cm": [3794, 3805, 3816], "bonded_neighbours_Å": {"Si46": "Si43 2.34, Si45 2.34, Si37 2.34, Ge72 2.37", "Ge72": "O75 1.77, O73 1.78, O77 1.78, Si46 2.37"}, "loewdin_charges_e": {"Si46": -0.01, "Ge72": 1.29, "mean of all atoms": 0.04}, "gap_eV": {"r²SCAN+rVV10": 1.42, "HSE06-D3(BJ)": 1.85}, "band_edges_from_the_vacuum_eV": {"r²SCAN+rVV10": {"highest_filled": -5.15, "lowest_empty": -3.73}, "HSE06-D3(BJ)": {"highest_filled": -5.41, "lowest_empty": -3.56}}, "dipole_e_Å": -0.07}, {"state": "the arriving gas", "is": "a molecule of H₂O", "lengths_Å": {"O79–H80": 0.96}, "stiff_vibrations_per_cm": [1642, 3811, 3913], "bonded_neighbours_Å": {"O79": "H80 0.96, H81 0.96", "H80": "O79 0.96"}, "loewdin_charges_e": {"O79": -0.73, "H80": 0.43, "mean of all atoms": 0.04}, "homo_lumo_gap_eV": {"r²SCAN+rVV10": 7.22, "HSE06-D3(BJ)": 7.97}}, {"state": "the path's start", "is": "a minimum", "energy_eV": -0.5, "lengths_Å": {"Ge72–O79": 3.42, "Si46–H80": 5.16, "O79–H80": 0.96, "Ge72–Si46": 2.37}, "stiff_vibrations_per_cm": [1632, 3496, 3596, 3796, 3808, 3859], "bonded_neighbours_Å": {"Si46": "Si45 2.34, Si43 2.34, Si37 2.34, Ge72 2.37", "Ge72": "O75 1.76, O77 1.78, O73 1.81, Si46 2.37", "O79": "H80 0.96, H81 0.97", "H80": "O79 0.96"}, "loewdin_charges_e": {"Si46": -0.01, "Ge72": 1.28, "O79": -0.71, "H80": 0.42, "mean of all atoms": 0.04}, "gap_eV": {"r²SCAN+rVV10": 1.42, "HSE06-D3(BJ)": 1.85}, "dipole_e_Å": -0.12}, {"state": "the saddle", "is": "a saddle", "energy_eV": 1.42, "lengths_Å": {"Ge72–O79": 1.93, "Si46–H80": 2.15, "O79–H80": 1.04, "Ge72–Si46": 3.35}, "angles_deg": {"H80–O79–Ge72": 97, "Si46–Ge72–O79": 66, "O79–H80–Si46": 154, "Ge72–Si46–H80": 43}, "imaginary_wavenumber_per_cm": 143, "stiff_vibrations_per_cm": [1429, 2433, 3662, 3698, 3721, 3833], "bonded_neighbours_Å": {"Si46": "Si45 2.36, Si43 2.36, Si37 2.37", "Ge72": "O75 1.74, O77 1.74, O73 1.74, O79 1.93", "O79": "H81 0.97, H80 1.04, Ge72 1.93", "H80": "O79 1.04"}, "loewdin_charges_e": {"Si46": -0.31, "Ge72": 1.61, "O79": -0.58, "H80": 0.34, "mean of all atoms": 0.04}, "gap_eV": {"r²SCAN+rVV10": 1.41, "HSE06-D3(BJ)": 1.84}, "dipole_e_Å": 0.19}, {"state": "the path's end", "is": "a minimum", "energy_eV": -0.03, "lengths_Å": {"Ge72–O79": 1.76, "Si46–H80": 1.49, "O79–H80": 2.64, "Ge72–Si46": 4.29}, "stiff_vibrations_per_cm": [2197, 3781, 3822, 3825, 3835], "bonded_neighbours_Å": {"Si46": "H80 1.49, Si43 2.34, Si37 2.34, Si45 2.34", "Ge72": "O77 1.75, O73 1.75, O75 1.76, O79 1.76", "O79": "H81 0.96, Ge72 1.76", "H80": "Si46 1.49"}, "loewdin_charges_e": {"Si46": 0.16, "Ge72": 1.68, "O79": -0.75, "H80": -0.06, "mean of all atoms": 0.04}, "gap_eV": {"r²SCAN+rVV10": 1.42, "HSE06-D3(BJ)": 1.85}, "dipole_e_Å": -0.01}, {"state": "the surface after the step", "is": "a minimum", "lengths_Å": {"Si46–H80": 1.5}, "stiff_vibrations_per_cm": [2147], "bonded_neighbours_Å": {"Si46": "H80 1.50, Si45 2.35, Si37 2.35, Si43 2.35", "H80": "Si46 1.50"}, "loewdin_charges_e": {"Si46": 0.15, "H80": -0.05, "mean of all atoms": 0.04}, "gap_eV": {"r²SCAN+rVV10": 1.42, "HSE06-D3(BJ)": 1.85}, "band_edges_from_the_vacuum_eV": {"r²SCAN+rVV10": {"highest_filled": -5.04, "lowest_empty": -3.62}, "HSE06-D3(BJ)": {"highest_filled": -5.27, "lowest_empty": -3.43}}, "dipole_e_Å": 0.0}, {"state": "the leaving gas", "is": "a molecule of GeH₄O₄", "lengths_Å": {"Ge72–O79": 1.75}, "stiff_vibrations_per_cm": [3833, 3835, 3836, 3836], "bonded_neighbours_Å": {"Ge72": "O73 1.75, O75 1.75, O79 1.75, O77 1.75", "O79": "H81 0.96, Ge72 1.75"}, "loewdin_charges_e": {"Ge72": 1.7, "O79": -0.75, "mean of all atoms": 0.05}, "homo_lumo_gap_eV": {"r²SCAN+rVV10": 6.69, "HSE06-D3(BJ)": 7.63}}]}, "structures": {"about": "Positions in Å of the reacting groups and the atoms that hold them, with the vacuum along +z. The minima and saddles are r²SCAN+rVV10's. The slab is periodic in its plane, so two bonded atoms may be printed a cell apart.", "the path's start": "Si37 5.78 5.56 13.77; Si43 1.91 5.56 13.76; Si45 3.84 2.20 13.77; Si46 3.84 4.44 14.47; Ge72 3.85 4.48 16.84; O73 5.35 3.69 17.46; H74 5.12 2.91 17.98; O75 3.79 6.09 17.55; H76 4.68 6.34 17.88; O77 2.48 3.58 17.51; H78 2.09 4.07 18.24; O79 6.46 6.06 18.38; H80 7.20 6.40 17.87; H81 6.38 5.12 18.14", "the saddle": "Si37 5.71 5.52 13.76; Si43 1.97 5.53 13.78; Si45 3.85 2.27 13.78; Si46 3.83 4.43 14.71; Ge72 3.59 4.22 18.04; O73 4.03 4.27 19.73; H74 3.90 3.41 20.14; O75 2.34 5.41 17.83; H76 2.15 5.54 16.89; O77 3.46 2.51 17.75; H78 3.15 2.29 16.85; O79 5.23 5.03 17.43; H80 5.04 4.94 16.41; H81 6.06 4.57 17.66", "the path's end": "Si37 5.77 5.55 13.77; Si43 1.92 5.55 13.76; Si45 3.85 2.22 13.76; Si46 3.84 4.44 14.51; Ge72 3.85 3.79 18.75; O73 4.10 3.51 20.46; H74 3.77 2.64 20.72; O75 2.35 4.60 18.32; H76 2.48 5.55 18.26; O77 3.79 2.20 18.00; H78 3.22 2.19 17.23; O79 5.16 4.84 18.24; H80 3.83 4.45 16.00; H81 5.91 4.75 18.83"}, "run_times": ["relaxations with the learned potential PET-MAD and D3(BJ) (78 atoms): 85 s on 8 vCPUs (Intel Xeon).", "r²SCAN+rVV10 relaxation, with the learned potential PET-MAD choosing the steps, 12 runs (72 to 81 atoms): 28 to 60 s each on 16 vCPUs (AMD EPYC, Intel Xeon).", "r²SCAN+rVV10 single point, with a search for lower electronic states, 15 runs (72 to 81 atoms): 46 to 206 s each on 16 vCPUs (AMD EPYC, Intel Xeon, Intel Xeon 6975P-C).", "search for the step's paths with the learned potential PET-MAD and D3(BJ) (81 atoms): 1,828 s on 16 vCPUs (AMD EPYC).", "starts for a second search with the learned potential PET-MAD and D3(BJ) (81 atoms): 208 s on 8 vCPUs (Intel Xeon).", "searches for saddles and their ends with a learned potential, and not DFT (81 atoms): 75 s on one shared H100.", "r²SCAN+rVV10 relaxation of a molecule in the DFT code, with the learned potential PET-MAD choosing the steps, 3 runs (3 to 9 atoms): 9 to 56 s each on 8 vCPUs (AMD EPYC, AMD EPYC 9755).", "r²SCAN+rVV10 single point of a molecule in the DFT code, with a search for lower electronic states, 3 runs (3 to 9 atoms): 13 to 55 s each on 8 vCPUs (AMD EPYC, AMD EPYC 9755).", "r²SCAN+rVV10 search for saddles and their ends in the DFT code, with the learned potential PET-MAD choosing the steps (81 atoms): 589 s on 16 vCPUs (AMD EPYC).", "search for the lowest product with the learned potential PET-MAD and D3(BJ) (81 atoms): 133 s on 16 vCPUs (AMD EPYC).", "first guesses at the step's saddles with the learned potential PET-MAD and D3(BJ) (81 atoms): 262 s on 16 vCPUs (AMD EPYC).", "relaxations with a learned potential, and not DFT (72 atoms): 13 s on one shared H100.", "checks of the proposed structures with the learned potential PET-MAD and D3(BJ) (81 atoms): 58 s on 8 vCPUs (AMD EPYC).", "rev-vdW-DF2 single point of a molecule in the DFT code, with a search for lower electronic states, 2 runs (3 to 9 atoms): 9 to 33 s each on 8 vCPUs (AMD EPYC, AMD EPYC 9755).", "RPBE single point of a molecule in the DFT code, with a search for lower electronic states, 2 runs (3 to 9 atoms): 6 to 18 s each on 8 vCPUs (AMD EPYC, AMD EPYC 9755).", "HSE06-D3(BJ) single point of a molecule in the DFT code, with a search for lower electronic states, 2 runs (3 to 9 atoms): 11 to 51 s each on 8 vCPUs (AMD EPYC, AMD EPYC 9755).", "ωB97M-V single point of a molecule in the DFT code, with a search for lower electronic states, 2 runs (3 to 9 atoms): 30 to 140 s each on 8 vCPUs (AMD EPYC, AMD EPYC 9755).", "rev-vdW-DF2 single point, with a search for lower electronic states (78 atoms): 43 s on 16 vCPUs (AMD EPYC).", "RPBE single point, with a search for lower electronic states (78 atoms): 58 s on 16 vCPUs (AMD EPYC 9755).", "HSE06-D3(BJ) single point, with a search for lower electronic states (78 atoms): 292 s on 16 vCPUs (AMD EPYC).", "ωB97M-V single point, with a search for lower electronic states (78 atoms): 1,879 s on 16 vCPUs (Intel Xeon 6975P-C).", "rev-vdW-DF2 single points on 4 structures in the DFT code, with a search for lower electronic states (81 atoms): 233 s on 16 vCPUs (AMD EPYC).", "RPBE single points on 4 structures in the DFT code, with a search for lower electronic states (81 atoms): 130 s on 16 vCPUs (AMD EPYC).", "HSE06-D3(BJ) single points on 4 structures in the DFT code, with a search for lower electronic states (81 atoms): 1,496 s on 16 vCPUs (AMD EPYC).", "ωB97M-V single points on 4 structures in the DFT code, with a search for lower electronic states (81 atoms): 6,470 s on 16 vCPUs (Intel Xeon).", "r²SCAN+rVV10 force constants by finite differences in the DFT code, 5 runs (72 to 81 atoms): 431 to 1,463 s each on 16 vCPUs (AMD EPYC, AMD EPYC 9755, Intel Xeon, Intel Xeon 6975P-C).", "r²SCAN+rVV10 force constants by finite differences in the DFT code, 2 runs (3 to 9 atoms): 32 to 491 s each on 8 vCPUs (AMD EPYC, AMD EPYC 9755).", "single points of a molecule or a capped cluster in HSE06-D3(BJ), ωB97M-V, r²SCAN+rVV10, in a triple-zeta basis, in the DFT code, 7 runs (3 to 23 atoms): 2 to 57 s each on 8 vCPUs (AMD EPYC, Intel Xeon).", "CCSD(T) of a molecule or a capped cluster in a triple-zeta basis, with MP2 in a quadruple-zeta one, in the DFT code (20 atoms): 877 s on 16 vCPUs (Intel Xeon).", "CCSD(T) of a molecule or a capped cluster in a triple-zeta basis, with MP2 in a quadruple-zeta one, in the DFT code, 3 runs (3 to 14 atoms): 3 to 78 s each on 8 vCPUs (AMD EPYC, Intel Xeon).", "CCSD(T) of a molecule or a capped cluster in a triple-zeta basis, with MP2 in a quadruple-zeta one, in the DFT code, 3 runs (23 atoms): 72 to 129 s each on 32 vCPUs (AMD EPYC 9755, Intel Xeon)."]}